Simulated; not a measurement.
{"material": "ErS on β-Ga₂O₃(001)", "family": "contacts to zinc oxide and gallium oxide", "design": {"semiconductor": "beta-Ga2O3", "face": "(001)", "contact": "ErS"}, "name": "ErS on β-Ga₂O₃(001)", "semiconductor": "beta-Ga2O3", "semiconductor_face": "(001)", "contact": "ErS", "contact_structure": "relaxed from COD 1527342", "contact_space_group": "Fm-3m", "spin": "none, so any magnetic order is left out", "terminating_element": null, "segregated_element": null, "method": "Periodic cells of alternating semiconductor and contact, each with two interfaces and its own orientation of the contact, which takes the strain. The learned potential PET-MAD chose each cell's endings and arrangement. Our DFT code then relaxed all but the semiconductor's middle in r²SCAN (PAW, 480 eV). A barrier joins r²SCAN's Fermi level to the bulk's HSE06 band edges through the electrostatic potential in that middle. It and the interface energy are means of the cell's two interfaces. The interface energy is against the bulk semiconductor and the strained contact, whose strain energy is the learned potential's, at the chemical potentials given, which are in the middle of any range that is left free, and against the pure element for any added atoms. That with no reservoir has each cell at the potentials that favour it least, of those that the two crystals allow. A relaxation has settled once its forces are under 0.12 eV/Å and the next step promises under 0.03 eV, or once they are under 0.35 eV/Å and two steps have gained under 0.03 eV.", "check_against_measurements": {"summary": "This method failed its comparison with measurements on such contacts. Against published electron barriers of 28 contacts on ZnO and β-Ga₂O₃, it was 0.57 eV off (root mean square), and 0.28 eV too low on average. The difference between two contacts was 0.75 eV off, which is worse than the 0.25 eV of predicting none, as it makes barriers vary with the metal far more than measured ones do. Compounds and interface energies are unchecked. That comparison came before the search was made to favour stoichiometric faces, and a rerun of most of its cases was still worse than predicting none. The calculated gaps of ZnO and β-Ga₂O₃ are only 2.50 and 4.19 eV, against a measured 3.35 (as quoted in Allen's thesis, University of Canterbury, 2008) and 4.88 (as quoted by Mock et al., Physical Review B 96, 245205, 2017), so hole barriers are probably too low. So these values are this method's, and aren't known to be a real contact's.", "properties": {}}, "known_limit": "Where our DFT code holds a lanthanide's 4f shell in the core, it uses pslibrary's PAW files with an added f projector. That projector was set by agreement with VASP, so a repeat in VASP isn't wholly independent.", "notes": ["the 4f electrons of Er are held in the core, as for a trivalent atom", "every interface is clean and at 0 K; the search lets the outer 3 to 4 Å of each crystal mix, which for a reactive metal can take up most or all of the contact, as that may be only 11 Å thick", "the search is short and can miss the lowest arrangement, and the barriers have no image lowering or band bending", "the k-mesh is shifted to leave out the zone's centre, so states at a band's very edge aren't sampled; a negative barrier means that the Fermi level lies in the band, and its size is rough", "the learned potential was given Y in place of Er", "in choosing the cells, any more or less O than a stoichiometric face has was priced at whichever end of the semiconductor's range of chemical potentials favours it least"], "caution": "Some of these results are doubtful; see the notes after them.", "electron_barrier_eV": -0.07, "hole_barrier_eV": 4.25, "hse06_band_gap_eV": 4.19, "interface_energy_J_per_m2": -2.8, "interface_energy_with_no_reservoir_J_per_m2": -0.27, "values_are": "means over the cells", "cells_without_a_result": 0, "barrier_standard_error_eV": 0.16, "barrier_standard_error_is": "from the 0.27 eV by which such a contact's cells usually scatter", "chemical_potentials_against_the_elements_eV": {"Ga": -2.61, "O": -1.74, "Er": -2.24, "S": -2.24}, "cells": [{"contact_face": "(311)", "contact_strains_percent": [6.9, -5.3], "area_angstrom2": 74.5, "formula": "Er24Ga64O106S20", "electron_barrier_eV": -0.06, "hole_barrier_eV": 4.24, "interface_energy_J_per_m2": -3.14, "rough_electron_barriers_at_the_semiconductors_upper_and_lower_faces_from_the_field_in_its_middle_eV": [0.03, -0.15], "k_mesh": [4, 2, 1], "largest_force_eV_per_angstrom": 0.102, "relaxation_settled": true, "thickest_mixed_layer_angstrom": 2.0, "contact_atoms": 44, "contact_atoms_over_3.6_angstrom_from_the_semiconductors": 18, "structure_from_the_learned_potential": {"lattice_angstrom": [[-1.519, 6.128, 0.0], [-12.153, 0.0, 0.0], [-2.722, -0.467, 37.026]], "species": ["S", "S", "S", "Er", "O", "Er", "S", "S", "Er", "Er", "Er", "O", "Er", "O", "O", "O", "O", "O", "O", "O", "Ga", "Ga", "Ga", "Ga", "O", "O", "O", "O", "Ga", "Ga", "Ga", "Ga", "O", "O", "O", "O", "O", "O", "O", "O", "Ga", "Ga", "Ga", "Ga", "O", "O", "O", "O", "Ga", "Ga", "Ga", "Ga", "O", "O", "O", "O", "O", "O", "O", "O", "Ga", "Ga", "Ga", "Ga", "O", "O", "O", "O", "Ga", "Ga", "Ga", "Ga", "O", "O", "O", "O", "O", "O", "O", "O", "Ga", "Ga", "Ga", "Ga", "O", "O", "O", "O", "Ga", "Ga", "Ga", "Ga", "O", "O", "O", "O", "O", "O", "O", "O", "Ga", "Ga", "Ga", "Ga", "O", "O", "O", "O", "Ga", "Ga", "Ga", "Ga", "O", "O", "O", "O", "O", "O", "O", "O", "Ga", "Ga", "Ga", "Ga", "O", "O", "O", "O", "Ga", "Ga", "Ga", "Ga", "O", "O", "O", "O", "O", "O", "O", "O", "Ga", "Ga", "Ga", "Ga", "O", "O", "O", "O", "Ga", "Ga", "Ga", "Ga", "O", "O", "O", "O", "O", "O", "O", "O", "Ga", "Ga", "Ga", "Ga", "O", "O", "O", "O", "Ga", "Ga", "Ga", "Ga", "O", "O", "O", "O", "O", "O", "O", "O", "Er", "Er", "Er", "Er", "Er", "S", "S", "S", "Er", "O", "S", "S", "S", "Er", "Er", "Er", "S", "S", "S", "Er", "Er", "Er", "S", "S", "S", "Er", "Er", "Er", "S", "S", "S", "Er", "Er", "Er"], "cartesian_positions_angstrom": [[-3.575, 4.255, -15.053], [-7.569, 4.494, -15.027], [-11.622, 4.267, -15.037], [-1.449, 2.568, -13.977], [-0.201, 0.688, -13.711], [-5.817, 3.034, -13.545], [-3.785, 1.131, -13.488], [-8.083, 0.966, -13.519], [-9.393, 3.244, -13.433], [-12.021, 5.602, -12.587], [-3.323, 5.485, -12.55], [-1.54, 4.025, -12.178], [-7.484, 5.932, -12.12], [-7.617, 3.754, -12.085], [-4.739, 3.95, -11.97], [-10.698, 3.951, -11.952], [-10.63, 0.179, -10.674], [-1.525, 0.151, -10.666], [-7.472, 0.032, -10.627], [-4.599, 0.082, -10.584], [-1.542, 3.412, -10.281], [-4.593, 3.384, -10.174], [-7.608, 3.341, -10.17], [-10.65, 3.356, -10.166], [-3.054, 2.387, -10.098], [-9.124, 2.328, -10.08], [-6.088, 2.323, -10.068], [-12.194, 2.38, -10.071], [-9.061, 0.429, -9.542], [-3.054, 0.484, -9.504], [-12.163, 0.492, -9.492], [-6.071, 0.469, -9.315], [-1.523, 4.69, -8.928], [-10.629, 4.676, -8.873], [-4.564, 4.682, -8.86], [-7.589, 4.621, -8.82], [-10.636, 0.624, -8.143], [-1.529, 0.637, -8.13], [-7.608, 0.62, -8.094], [-4.544, 0.631, -8.078], [-12.156, 4.844, -7.438], [-3.038, 4.848, -7.438], [-6.067, 4.816, -7.405], [-9.122, 4.812, -7.398], [-3.036, 2.93, -7.208], [-6.074, 2.899, -7.195], [-12.148, 2.923, -7.21], [-9.126, 2.903, -7.193], [-10.645, 1.934, -6.8], [-1.517, 1.969, -6.802], [-7.604, 1.96, -6.774], [-4.542, 1.972, -6.767], [-1.52, 5.182, -6.3], [-10.64, 5.186, -6.288], [-7.595, 5.18, -6.283], [-4.552, 5.176, -6.285], [-10.636, 1.478, -5.045], [-7.596, 1.475, -5.034], [-4.555, 1.477, -5.032], [-1.52, 1.489, -5.051], [-1.519, 4.751, -4.484], [-10.634, 4.751, -4.484], [-7.596, 4.751, -4.484], [-4.557, 4.751, -4.484], [-12.153, 3.757, -4.196], [-9.115, 3.757, -4.196], [-6.076, 3.757, -4.196], [-3.038, 3.757, -4.196], [-12.153, 1.848, -3.866], [-9.115, 1.848, -3.866], [-6.076, 1.848, -3.866], [-3.038, 1.848, -3.866], [-1.519, 6.085, -3.178], [-10.634, 6.085, -3.178], [-7.596, 6.085, -3.178], [-4.557, 6.085, -3.178], [-10.634, 2.013, -2.462], [-7.596, 2.013, -2.462], [-4.557, 2.013, -2.462], [-1.519, 2.013, -2.462], [-10.634, 0.123, -1.775], [-7.596, 0.123, -1.775], [-4.557, 0.123, -1.775], [-1.519, 0.123, -1.775], [-12.153, 4.341, -1.445], [-9.115, 4.341, -1.445], [-6.076, 4.341, -1.445], [-3.038, 4.341, -1.445], [-10.634, 3.348, -1.156], [-7.596, 3.348, -1.156], [-4.557, 3.348, -1.156], [-1.519, 3.348, -1.156], [-12.153, 0.476, -0.616], [-9.115, 0.476, -0.616], [-6.076, 0.476, -0.616], [-3.038, 0.476, -0.616], [-10.634, 2.88, 0.616], [-7.596, 2.88, 0.616], [-4.557, 2.88, 0.616], [-1.519, 2.88, 0.616], [-12.153, 0.008, 1.156], [-9.115, 0.008, 1.156], [-6.076, 0.008, 1.156], [-3.038, 0.008, 1.156], [-12.153, 5.143, 1.445], [-9.115, 5.143, 1.445], [-6.076, 5.143, 1.445], [-3.038, 5.143, 1.445], [-12.153, 3.233, 1.775], [-9.115, 3.233, 1.775], [-6.076, 3.233, 1.775], [-3.038, 3.233, 1.775], [-12.153, 1.343, 2.462], [-9.115, 1.343, 2.462], [-6.076, 1.343, 2.462], [-3.038, 1.343, 2.462], [-10.634, 3.399, 3.178], [-7.596, 3.399, 3.178], [-4.557, 3.399, 3.178], [-1.519, 3.399, 3.178], [-10.634, 1.509, 3.866], [-7.596, 1.509, 3.866], [-4.557, 1.509, 3.866], [-1.519, 1.509, 3.866], [-12.153, 5.727, 4.196], [-9.115, 5.727, 4.196], [-6.076, 5.727, 4.196], [-3.038, 5.727, 4.196], [-10.634, 4.734, 4.484], [-7.596, 4.734, 4.484], [-4.557, 4.734, 4.484], [-1.519, 4.734, 4.484], [-12.153, 1.88, 5.029], [-9.117, 1.876, 5.032], [-6.076, 1.876, 5.039], [-3.036, 1.874, 5.043], [-10.635, 4.313, 6.284], [-7.593, 4.288, 6.278], [-4.558, 4.282, 6.282], [-1.52, 4.306, 6.284], [-12.168, 1.387, 6.77], [-9.104, 1.396, 6.777], [-3.04, 1.397, 6.798], [-6.065, 1.421, 6.798], [-1.522, 0.421, 7.173], [-4.559, 0.425, 7.176], [-7.584, 0.447, 7.179], [-10.637, 0.459, 7.202], [-9.105, 4.667, 7.406], [-12.16, 4.67, 7.413], [-6.073, 4.633, 7.425], [-3.046, 4.63, 7.43], [-12.156, 2.733, 8.078], [-9.112, 2.733, 8.092], [-3.027, 2.723, 8.126], [-6.079, 2.736, 8.131], [-10.64, 4.86, 8.839], [-7.611, 4.804, 8.852], [-1.511, 4.796, 8.867], [-4.542, 4.8, 8.878], [-10.64, 2.875, 9.323], [-1.493, 2.883, 9.505], [-4.56, 2.879, 9.503], [-7.633, 2.927, 9.548], [-4.552, 0.98, 10.001], [-1.477, 0.992, 10.006], [-7.595, 1.026, 10.063], [-10.629, 1.018, 10.113], [-7.596, 6.116, 10.157], [-10.621, 6.136, 10.196], [-1.497, 6.089, 10.189], [-4.531, 6.13, 10.187], [-12.102, 3.274, 10.612], [-9.221, 3.277, 10.625], [-6.082, 3.225, 10.665], [-3.028, 3.173, 10.678], [-7.668, 5.434, 11.905], [-1.408, 5.521, 11.992], [-4.462, 5.512, 11.96], [-10.608, 5.703, 12.118], [-10.678, 3.533, 12.117], [-2.733, 3.928, 12.57], [-6.134, 4.04, 12.567], [-7.206, 0.166, 13.496], [-10.811, 0.272, 13.507], [-0.675, 2.236, 13.593], [-8.814, 2.289, 13.686], [-4.962, 1.741, 13.612], [-2.727, 0.376, 14.053], [-4.369, 4.381, 14.119], [-10.627, 5.027, 15.226], [-1.995, 5.315, 15.258], [-6.915, 4.992, 15.32], [-12.666, 3.311, 16.134], [-4.794, 3.283, 15.905], [-8.782, 3.27, 16.212], [-10.811, 1.618, 16.966], [-2.76, 1.624, 16.744], [-6.803, 1.618, 16.916], [-2.28, 6.16, 17.859], [-6.401, 6.106, 17.847], [-10.418, 6.123, 17.883], [-12.537, 4.439, 18.586], [-4.43, 4.431, 18.508], [-8.492, 4.439, 18.645], [-2.494, 2.769, 19.352], [-6.551, 2.766, 19.416], [-10.612, 2.786, 19.462], [-0.594, 1.169, 20.397], [-4.567, 1.166, 20.364], [-8.661, 1.19, 20.434], [-4.202, 5.548, 21.096], [-8.191, 5.615, 21.05], [-12.319, 5.59, 20.993]]}, "structure_relaxed_in_r2scan": {"lattice_angstrom": [[-1.519, 6.128, 0.0], [-12.153, 0.0, 0.0], [-2.775, -0.442, 36.645]], "species": ["S", "S", "S", "Er", "O", "Er", "S", "S", "Er", "Er", "Er", "O", "Er", "O", "O", "O", "O", "O", "O", "O", "Ga", "Ga", "Ga", "Ga", "O", "O", "O", "O", "Ga", "Ga", "Ga", "Ga", "O", "O", "O", "O", "O", "O", "O", "O", "Ga", "Ga", "Ga", "Ga", "O", "O", "O", "O", "Ga", "Ga", "Ga", "Ga", "O", "O", "O", "O", "O", "O", "O", "O", "Ga", "Ga", "Ga", "Ga", "O", "O", "O", "O", "Ga", "Ga", "Ga", "Ga", "O", "O", "O", "O", "O", "O", "O", "O", "Ga", "Ga", "Ga", "Ga", "O", "O", "O", "O", "Ga", "Ga", "Ga", "Ga", "O", "O", "O", "O", "O", "O", "O", "O", "Ga", "Ga", "Ga", "Ga", "O", "O", "O", "O", "Ga", "Ga", "Ga", "Ga", "O", "O", "O", "O", "O", "O", "O", "O", "Ga", "Ga", "Ga", "Ga", "O", "O", "O", "O", "Ga", "Ga", "Ga", "Ga", "O", "O", "O", "O", "O", "O", "O", "O", "Ga", "Ga", "Ga", "Ga", "O", "O", "O", "O", "Ga", "Ga", "Ga", "Ga", "O", "O", "O", "O", "O", "O", "O", "O", "Ga", "Ga", "Ga", "Ga", "O", "O", "O", "O", "Ga", "Ga", "Ga", "Ga", "O", "O", "O", "O", "O", "O", "O", "O", "Er", "Er", "Er", "Er", "Er", "S", "S", "S", "Er", "O", "S", "S", "S", "Er", "Er", "Er", "S", "S", "S", "Er", "Er", "Er", "S", "S", "S", "Er", "Er", "Er", "S", "S", "S", "Er", "Er", "Er"], "cartesian_positions_angstrom": [[-3.512, 4.266, -14.962], [-7.572, 4.542, -14.895], [-11.633, 4.255, -14.953], [-1.512, 2.565, -13.993], [-0.194, 0.654, -13.642], [-5.767, 3.033, -13.595], [-3.751, 1.107, -13.363], [-8.13, 0.985, -13.393], [-9.392, 3.26, -13.442], [-12.031, 5.584, -12.591], [-3.304, 5.489, -12.557], [-1.535, 4.032, -12.125], [-7.48, 5.939, -12.156], [-7.642, 3.788, -12.033], [-4.738, 3.956, -11.956], [-10.673, 3.968, -11.92], [-10.621, 0.165, -10.661], [-1.528, 0.125, -10.642], [-7.445, 0.051, -10.602], [-4.632, 0.091, -10.56], [-1.538, 3.406, -10.296], [-4.594, 3.387, -10.2], [-7.611, 3.36, -10.186], [-10.642, 3.358, -10.176], [-3.052, 2.397, -10.026], [-9.119, 2.341, -9.975], [-6.092, 2.362, -9.948], [-12.189, 2.385, -10.013], [-9.044, 0.427, -9.59], [-3.062, 0.48, -9.543], [-12.155, 0.488, -9.517], [-6.07, 0.486, -9.328], [-1.52, 4.679, -8.897], [-10.627, 4.678, -8.847], [-4.564, 4.68, -8.837], [-7.594, 4.62, -8.778], [-10.649, 0.619, -8.118], [-1.529, 0.632, -8.113], [-7.603, 0.619, -8.065], [-4.548, 0.63, -8.052], [-12.157, 4.856, -7.458], [-3.04, 4.857, -7.461], [-6.069, 4.826, -7.423], [-9.12, 4.825, -7.415], [-3.035, 2.944, -7.137], [-6.075, 2.92, -7.101], [-12.148, 2.938, -7.143], [-9.13, 2.921, -7.108], [-10.646, 1.931, -6.805], [-1.516, 1.964, -6.812], [-7.606, 1.961, -6.778], [-4.543, 1.971, -6.77], [-1.522, 5.183, -6.282], [-10.642, 5.192, -6.269], [-7.596, 5.192, -6.259], [-4.553, 5.184, -6.267], [-10.637, 1.491, -5.024], [-7.596, 1.489, -5.014], [-4.554, 1.491, -5.011], [-1.519, 1.503, -5.033], [-1.519, 4.751, -4.484], [-10.634, 4.751, -4.484], [-7.596, 4.751, -4.484], [-4.557, 4.751, -4.484], [-12.153, 3.757, -4.196], [-9.115, 3.757, -4.196], [-6.076, 3.757, -4.196], [-3.038, 3.757, -4.196], [-12.153, 1.848, -3.866], [-9.115, 1.848, -3.866], [-6.076, 1.848, -3.866], [-3.038, 1.848, -3.866], [-1.519, 6.085, -3.178], [-10.634, 6.085, -3.178], [-7.596, 6.085, -3.178], [-4.557, 6.085, -3.178], [-10.634, 2.013, -2.462], [-7.596, 2.013, -2.462], [-4.557, 2.013, -2.462], [-1.519, 2.013, -2.462], [-10.634, 0.123, -1.775], [-7.596, 0.123, -1.775], [-4.557, 0.123, -1.775], [-1.519, 0.123, -1.775], [-12.153, 4.341, -1.445], [-9.115, 4.341, -1.445], [-6.076, 4.341, -1.445], [-3.038, 4.341, -1.445], [-10.634, 3.348, -1.156], [-7.596, 3.348, -1.156], [-4.557, 3.348, -1.156], [-1.519, 3.348, -1.156], [-12.153, 0.476, -0.616], [-9.115, 0.476, -0.616], [-6.076, 0.476, -0.616], [-3.038, 0.476, -0.616], [-10.634, 2.88, 0.616], [-7.596, 2.88, 0.616], [-4.557, 2.88, 0.616], [-1.519, 2.88, 0.616], [-12.153, 0.008, 1.156], [-9.115, 0.008, 1.156], [-6.076, 0.008, 1.156], [-3.038, 0.008, 1.156], [-12.153, 5.143, 1.445], [-9.115, 5.143, 1.445], [-6.076, 5.143, 1.445], [-3.038, 5.143, 1.445], [-12.153, 3.233, 1.775], [-9.115, 3.233, 1.775], [-6.076, 3.233, 1.775], [-3.038, 3.233, 1.775], [-12.153, 1.343, 2.462], [-9.115, 1.343, 2.462], [-6.076, 1.343, 2.462], [-3.038, 1.343, 2.462], [-10.634, 3.399, 3.178], [-7.596, 3.399, 3.178], [-4.557, 3.399, 3.178], [-1.519, 3.399, 3.178], [-10.634, 1.509, 3.866], [-7.596, 1.509, 3.866], [-4.557, 1.509, 3.866], [-1.519, 1.509, 3.866], [-12.153, 5.727, 4.196], [-9.115, 5.727, 4.196], [-6.076, 5.727, 4.196], [-3.038, 5.727, 4.196], [-10.634, 4.734, 4.484], [-7.596, 4.734, 4.484], [-4.557, 4.734, 4.484], [-1.519, 4.734, 4.484], [-12.153, 1.864, 5.015], [-9.116, 1.862, 5.017], [-6.075, 1.861, 5.027], [-3.036, 1.855, 5.032], [-10.629, 4.308, 6.267], [-7.588, 4.291, 6.269], [-4.553, 4.284, 6.272], [-1.516, 4.301, 6.27], [-12.165, 1.388, 6.779], [-9.101, 1.399, 6.786], [-3.038, 1.401, 6.817], [-6.059, 1.431, 6.816], [-1.52, 0.409, 7.123], [-4.556, 0.416, 7.128], [-7.578, 0.44, 7.121], [-10.633, 0.441, 7.131], [-9.1, 4.662, 7.428], [-12.153, 4.657, 7.431], [-6.067, 4.626, 7.455], [-3.039, 4.619, 7.456], [-12.142, 2.732, 8.063], [-9.11, 2.737, 8.078], [-3.021, 2.725, 8.128], [-6.067, 2.744, 8.132], [-10.624, 4.868, 8.808], [-7.607, 4.813, 8.846], [-1.501, 4.796, 8.846], [-4.536, 4.812, 8.863], [-10.629, 2.862, 9.341], [-1.481, 2.89, 9.566], [-4.548, 2.894, 9.567], [-7.629, 2.942, 9.611], [-4.54, 0.979, 9.975], [-1.465, 0.982, 9.972], [-7.581, 1.028, 10.02], [-10.617, 0.991, 10.038], [-7.586, 6.118, 10.193], [-10.603, 6.131, 10.209], [-1.487, 6.077, 10.207], [-4.521, 6.131, 10.219], [-12.058, 3.266, 10.595], [-9.239, 3.274, 10.621], [-6.077, 3.268, 10.676], [-3.003, 3.212, 10.693], [-7.678, 5.416, 11.906], [-1.355, 5.472, 11.962], [-4.442, 5.48, 11.953], [-10.592, 5.686, 12.075], [-10.678, 3.549, 12.149], [-2.743, 3.965, 12.636], [-6.093, 4.092, 12.609], [-7.172, 0.169, 13.514], [-10.799, 0.281, 13.477], [-0.678, 2.221, 13.509], [-8.818, 2.252, 13.61], [-4.932, 1.742, 13.504], [-2.707, 0.387, 14.14], [-4.377, 4.403, 14.127], [-10.626, 4.977, 15.107], [-1.944, 5.302, 15.107], [-6.967, 4.937, 15.204], [-12.671, 3.3, 16.048], [-4.86, 3.233, 15.86], [-8.81, 3.245, 16.134], [-10.828, 1.591, 16.835], [-2.772, 1.622, 16.626], [-6.848, 1.575, 16.767], [-2.283, 6.155, 17.648], [-6.444, 6.098, 17.67], [-10.453, 6.117, 17.74], [-12.563, 4.44, 18.436], [-4.47, 4.427, 18.339], [-8.54, 4.432, 18.487], [-2.53, 2.762, 19.133], [-6.606, 2.767, 19.21], [-10.646, 2.809, 19.276], [-0.657, 1.162, 20.168], [-4.618, 1.158, 20.11], [-8.691, 1.218, 20.263], [-4.268, 5.549, 20.868], [-8.22, 5.595, 20.857], [-12.385, 5.61, 20.798]]}}, {"contact_face": "(311)", "contact_strains_percent": [6.9, -5.3], "area_angstrom2": 74.5, "formula": "Er23Ga64O106S21", "electron_barrier_eV": -0.1, "hole_barrier_eV": 4.29, "interface_energy_J_per_m2": -2.86, "k_mesh": [4, 2, 1], "largest_force_eV_per_angstrom": 0.083, "relaxation_settled": true, "thickest_mixed_layer_angstrom": 1.6, "contact_atoms": 44, "contact_atoms_over_3.6_angstrom_from_the_semiconductors": 21, "structure_from_the_learned_potential": {"lattice_angstrom": [[-1.519, 6.128, 0.0], [-12.153, 0.0, 0.0], [-0.684, -0.818, 37.964]], "species": ["S", "S", "S", "S", "S", "S", "Er", "Er", "Er", "Er", "O", "Er", "O", "O", "O", "O", "O", "O", "O", "Ga", "O", "Ga", "O", "Ga", "Ga", "O", "O", "Ga", "Ga", "Ga", "Ga", "O", "O", "O", "O", "O", "O", "O", "O", "Ga", "Ga", "Ga", "Ga", "O", "O", "O", "O", "Ga", "Ga", "Ga", "Ga", "O", "O", "O", "O", "O", "O", "O", "O", "Ga", "Ga", "Ga", "Ga", "O", "O", "O", "O", "Ga", "Ga", "Ga", "Ga", "O", "O", "O", "O", "O", "O", "O", "O", "Ga", "Ga", "Ga", "Ga", "O", "O", "O", "O", "Ga", "Ga", "Ga", "Ga", "O", "O", "O", "O", "O", "O", "O", "O", "Ga", "Ga", "Ga", "Ga", "O", "O", "O", "O", "Ga", "Ga", "Ga", "Ga", "O", "O", "O", "O", "O", "O", "O", "O", "Ga", "Ga", "Ga", "Ga", "O", "O", "O", "O", "Ga", "Ga", "Ga", "Ga", "O", "O", "O", "O", "O", "O", "O", "O", "Ga", "Ga", "Ga", "Ga", "O", "O", "O", "O", "Ga", "Ga", "Ga", "Ga", "O", "O", "O", "O", "O", "O", "O", "O", "Ga", "Ga", "Ga", "O", "O", "Ga", "Ga", "O", "Ga", "Ga", "O", "Ga", "O", "O", "O", "O", "O", "O", "O", "Er", "O", "Er", "Er", "Er", "O", "Er", "S", "Er", "S", "O", "S", "S", "S", "S", "Er", "Er", "Er", "S", "S", "S", "Er", "Er", "Er", "S", "S", "S", "Er", "Er", "Er", "S", "S", "S", "Er", "Er", "Er"], "cartesian_positions_angstrom": [[-12.564, 3.768, -15.289], [-8.932, 5.823, -15.317], [-3.91, 1.941, -15.351], [-0.818, 0.336, -13.881], [-9.11, 2.288, -13.788], [-5.549, 4.951, -13.811], [-2.903, 3.926, -13.642], [-6.447, 2.688, -12.699], [-9.325, 5.008, -12.554], [-11.503, 1.864, -12.275], [-1.562, 2.986, -12.157], [-3.023, 0.942, -12.129], [-4.312, 2.913, -12.113], [-7.658, 4.011, -11.664], [-10.821, 3.867, -11.666], [-7.608, 0.23, -10.865], [-10.7, 0.346, -10.862], [-1.597, 0.082, -10.746], [-4.485, 0.184, -10.697], [-1.523, 3.321, -10.292], [-6.113, 2.353, -10.198], [-4.487, 3.251, -10.188], [-12.165, 2.295, -9.993], [-7.637, 3.358, -9.933], [-10.669, 3.375, -9.888], [-2.979, 2.255, -9.9], [-9.15, 2.373, -9.822], [-9.17, 0.472, -9.657], [-6.077, 0.414, -9.64], [-12.18, 0.351, -9.572], [-3.041, 0.346, -9.35], [-1.492, 4.631, -8.995], [-4.551, 4.57, -8.896], [-10.638, 4.804, -8.808], [-7.606, 4.747, -8.791], [-7.574, 0.671, -8.199], [-10.679, 0.618, -8.153], [-1.499, 0.542, -8.108], [-4.55, 0.601, -8.101], [-12.143, 4.895, -7.395], [-9.119, 4.946, -7.37], [-3.028, 4.784, -7.412], [-6.101, 4.852, -7.367], [-6.091, 2.926, -7.247], [-12.136, 2.949, -7.232], [-9.128, 2.989, -7.156], [-3.02, 2.892, -7.187], [-7.618, 1.958, -6.822], [-10.627, 1.951, -6.814], [-1.484, 1.935, -6.816], [-4.569, 1.958, -6.8], [-1.522, 5.161, -6.299], [-10.64, 5.262, -6.257], [-7.598, 5.244, -6.251], [-4.552, 5.152, -6.295], [-10.64, 1.487, -5.058], [-7.596, 1.5, -5.063], [-4.56, 1.493, -5.049], [-1.511, 1.481, -5.058], [-1.519, 4.751, -4.484], [-10.634, 4.751, -4.484], [-7.596, 4.751, -4.484], [-4.557, 4.751, -4.484], [-12.153, 3.757, -4.196], [-9.115, 3.757, -4.196], [-6.076, 3.757, -4.196], [-3.038, 3.757, -4.196], [-12.153, 1.848, -3.866], [-9.115, 1.848, -3.866], [-6.076, 1.848, -3.866], [-3.038, 1.848, -3.866], [-1.519, 6.085, -3.178], [-10.634, 6.085, -3.178], [-7.596, 6.085, -3.178], [-4.557, 6.085, -3.178], [-10.634, 2.013, -2.462], [-7.596, 2.013, -2.462], [-4.557, 2.013, -2.462], [-1.519, 2.013, -2.462], [-10.634, 0.123, -1.775], [-7.596, 0.123, -1.775], [-4.557, 0.123, -1.775], [-1.519, 0.123, -1.775], [-12.153, 4.341, -1.445], [-9.115, 4.341, -1.445], [-6.076, 4.341, -1.445], [-3.038, 4.341, -1.445], [-10.634, 3.348, -1.156], [-7.596, 3.348, -1.156], [-4.557, 3.348, -1.156], [-1.519, 3.348, -1.156], [-12.153, 0.476, -0.616], [-9.115, 0.476, -0.616], [-6.076, 0.476, -0.616], [-3.038, 0.476, -0.616], [-10.634, 2.88, 0.616], [-7.596, 2.88, 0.616], [-4.557, 2.88, 0.616], [-1.519, 2.88, 0.616], [-12.153, 0.008, 1.156], [-9.115, 0.008, 1.156], [-6.076, 0.008, 1.156], [-3.038, 0.008, 1.156], [-12.153, 5.143, 1.445], [-9.115, 5.143, 1.445], [-6.076, 5.143, 1.445], [-3.038, 5.143, 1.445], [-12.153, 3.233, 1.775], [-9.115, 3.233, 1.775], [-6.076, 3.233, 1.775], [-3.038, 3.233, 1.775], [-12.153, 1.343, 2.462], [-9.115, 1.343, 2.462], [-6.076, 1.343, 2.462], [-3.038, 1.343, 2.462], [-10.634, 3.399, 3.178], [-7.596, 3.399, 3.178], [-4.557, 3.399, 3.178], [-1.519, 3.399, 3.178], [-10.634, 1.509, 3.866], [-7.596, 1.509, 3.866], [-4.557, 1.509, 3.866], [-1.519, 1.509, 3.866], [-12.153, 5.727, 4.196], [-9.115, 5.727, 4.196], [-6.076, 5.727, 4.196], [-3.038, 5.727, 4.196], [-10.634, 4.734, 4.484], [-7.596, 4.734, 4.484], [-4.557, 4.734, 4.484], [-1.519, 4.734, 4.484], [-12.152, 1.877, 5.035], [-9.108, 1.858, 5.075], [-6.07, 1.87, 5.077], [-3.054, 1.854, 5.07], [-10.629, 4.264, 6.264], [-7.582, 4.239, 6.271], [-4.572, 4.321, 6.307], [-1.513, 4.26, 6.25], [-12.149, 1.405, 6.775], [-3.072, 1.388, 6.828], [-9.097, 1.41, 6.84], [-6.077, 1.459, 6.846], [-1.525, 0.426, 7.15], [-10.63, 0.427, 7.194], [-7.569, 0.414, 7.228], [-4.595, 0.416, 7.299], [-12.151, 4.636, 7.358], [-9.112, 4.574, 7.368], [-3.019, 4.644, 7.357], [-6.082, 4.587, 7.438], [-12.154, 2.746, 8.089], [-3.08, 2.79, 8.106], [-9.154, 2.724, 8.206], [-6.032, 2.752, 8.247], [-1.518, 4.824, 8.752], [-10.608, 4.825, 8.818], [-7.627, 4.688, 8.816], [-4.65, 4.881, 9.045], [-1.526, 2.92, 9.396], [-10.652, 2.983, 9.517], [-4.491, 3.055, 9.622], [-7.584, 1.092, 9.951], [-1.599, 1.049, 9.824], [-6.077, 0.077, 9.764], [-9.095, 0.035, 10.039], [-10.679, 1.034, 10.011], [-1.63, 6.159, 9.977], [-7.612, 2.99, 9.806], [-4.591, 1.13, 10.102], [-3.05, 0.09, 10.329], [-12.168, 3.252, 10.652], [-2.916, 3.294, 10.727], [-9.255, 3.163, 10.962], [-5.975, 3.168, 11.046], [-7.528, 5.479, 11.492], [-10.712, 5.783, 11.839], [-1.682, 5.868, 11.806], [-1.373, 3.72, 12.272], [-4.754, 6.161, 12.232], [-10.676, 1.259, 12.345], [-5.336, 1.338, 12.344], [-9.171, 4.642, 12.715], [-12.501, 2.058, 13.189], [-5.971, 4.466, 12.966], [-7.56, 2.282, 13.742], [-1.466, 0.424, 13.77], [-3.718, 3.179, 13.914], [-7.526, 5.797, 13.88], [-12.67, 5.493, 14.37], [-5.328, 6.135, 15.793], [-9.439, 4.256, 15.799], [-0.752, 2.045, 16.1], [-3.297, 2.518, 16.577], [-6.619, 0.493, 15.732], [-11.963, 4.5, 16.626], [-9.494, 0.768, 17.643], [-2.405, 4.849, 17.665], [-5.958, 2.752, 17.435], [-12.148, 1.145, 18.453], [-5.084, 5.246, 18.33], [-8.592, 3.235, 18.187], [-7.731, 5.64, 19.142], [-11.222, 3.575, 19.279], [-2.682, 1.543, 19.204], [-10.319, 5.99, 20.151], [-1.75, 3.914, 20.177], [-5.301, 1.914, 20.033], [-4.419, 4.328, 20.85], [-7.956, 2.344, 20.796], [-11.459, 0.199, 20.944], [-7.03, 4.755, 21.766], [-10.601, 2.575, 21.931], [-1.994, 0.596, 21.743]]}, "structure_relaxed_in_r2scan": {"lattice_angstrom": [[-1.519, 6.128, 0.0], [-12.153, 0.0, 0.0], [-0.773, -0.885, 37.587]], "species": ["S", "S", "S", "S", "S", "S", "Er", "Er", "Er", "Er", "O", "Er", "O", "O", "O", "O", "O", "O", "O", "Ga", "O", "Ga", "O", "Ga", "Ga", "O", "O", "Ga", "Ga", "Ga", "Ga", "O", "O", "O", "O", "O", "O", "O", "O", "Ga", "Ga", "Ga", "Ga", "O", "O", "O", "O", "Ga", "Ga", "Ga", "Ga", "O", "O", "O", "O", "O", "O", "O", "O", "Ga", "Ga", "Ga", "Ga", "O", "O", "O", "O", "Ga", "Ga", "Ga", "Ga", "O", "O", "O", "O", "O", "O", "O", "O", "Ga", "Ga", "Ga", "Ga", "O", "O", "O", "O", "Ga", "Ga", "Ga", "Ga", "O", "O", "O", "O", "O", "O", "O", "O", "Ga", "Ga", "Ga", "Ga", "O", "O", "O", "O", "Ga", "Ga", "Ga", "Ga", "O", "O", "O", "O", "O", "O", "O", "O", "Ga", "Ga", "Ga", "Ga", "O", "O", "O", "O", "Ga", "Ga", "Ga", "Ga", "O", "O", "O", "O", "O", "O", "O", "O", "Ga", "Ga", "Ga", "Ga", "O", "O", "O", "O", "Ga", "Ga", "Ga", "Ga", "O", "O", "O", "O", "O", "O", "O", "O", "Ga", "Ga", "Ga", "O", "O", "Ga", "Ga", "O", "Ga", "Ga", "O", "Ga", "O", "O", "O", "O", "O", "O", "O", "Er", "O", "Er", "Er", "Er", "O", "Er", "S", "Er", "S", "O", "S", "S", "S", "S", "Er", "Er", "Er", "S", "S", "S", "Er", "Er", "Er", "S", "S", "S", "Er", "Er", "Er", "S", "S", "S", "Er", "Er", "Er"], "cartesian_positions_angstrom": [[-12.523, 3.781, -15.114], [-8.848, 5.834, -15.19], [-3.888, 1.964, -15.195], [-0.826, 0.353, -13.76], [-9.111, 2.322, -13.689], [-5.459, 5.036, -13.744], [-2.85, 3.953, -13.641], [-6.392, 2.818, -12.882], [-9.306, 4.954, -12.569], [-11.493, 1.915, -12.298], [-1.584, 2.986, -12.121], [-3.014, 0.992, -12.132], [-4.328, 2.915, -12.096], [-7.593, 4.032, -11.697], [-10.852, 3.905, -11.646], [-7.64, 0.116, -10.814], [-10.728, 0.388, -10.856], [-1.634, 0.106, -10.703], [-4.471, 0.19, -10.684], [-1.538, 3.32, -10.279], [-6.123, 2.317, -10.156], [-4.516, 3.242, -10.211], [-12.172, 2.312, -9.972], [-7.625, 3.356, -10.0], [-10.664, 3.377, -9.904], [-3.0, 2.276, -9.858], [-9.14, 2.374, -9.81], [-9.185, 0.462, -9.697], [-6.087, 0.391, -9.689], [-12.204, 0.368, -9.601], [-3.055, 0.35, -9.362], [-1.505, 4.646, -8.968], [-4.563, 4.562, -8.874], [-10.66, 4.79, -8.787], [-7.603, 4.724, -8.795], [-7.575, 0.652, -8.17], [-10.69, 0.621, -8.139], [-1.511, 0.546, -8.086], [-4.535, 0.587, -8.071], [-12.151, 4.903, -7.411], [-9.119, 4.949, -7.395], [-3.035, 4.789, -7.43], [-6.097, 4.846, -7.393], [-6.088, 2.925, -7.184], [-12.145, 2.955, -7.178], [-9.13, 2.991, -7.116], [-3.022, 2.903, -7.125], [-7.62, 1.953, -6.832], [-10.63, 1.952, -6.821], [-1.491, 1.931, -6.818], [-4.566, 1.947, -6.802], [-1.526, 5.164, -6.285], [-10.642, 5.257, -6.246], [-7.597, 5.228, -6.246], [-4.553, 5.15, -6.279], [-10.639, 1.502, -5.041], [-7.598, 1.513, -5.045], [-4.559, 1.501, -5.028], [-1.512, 1.492, -5.036], [-1.519, 4.751, -4.484], [-10.634, 4.751, -4.484], [-7.596, 4.751, -4.484], [-4.557, 4.751, -4.484], [-12.153, 3.757, -4.196], [-9.115, 3.757, -4.196], [-6.076, 3.757, -4.196], [-3.038, 3.757, -4.196], [-12.153, 1.848, -3.866], [-9.115, 1.848, -3.866], [-6.076, 1.848, -3.866], [-3.038, 1.848, -3.866], [-1.519, 6.085, -3.178], [-10.634, 6.085, -3.178], [-7.596, 6.085, -3.178], [-4.557, 6.085, -3.178], [-10.634, 2.013, -2.462], [-7.596, 2.013, -2.462], [-4.557, 2.013, -2.462], [-1.519, 2.013, -2.462], [-10.634, 0.123, -1.775], [-7.596, 0.123, -1.775], [-4.557, 0.123, -1.775], [-1.519, 0.123, -1.775], [-12.153, 4.341, -1.445], [-9.115, 4.341, -1.445], [-6.076, 4.341, -1.445], [-3.038, 4.341, -1.445], [-10.634, 3.348, -1.156], [-7.596, 3.348, -1.156], [-4.557, 3.348, -1.156], [-1.519, 3.348, -1.156], [-12.153, 0.476, -0.616], [-9.115, 0.476, -0.616], [-6.076, 0.476, -0.616], [-3.038, 0.476, -0.616], [-10.634, 2.88, 0.616], [-7.596, 2.88, 0.616], [-4.557, 2.88, 0.616], [-1.519, 2.88, 0.616], [-12.153, 0.008, 1.156], [-9.115, 0.008, 1.156], [-6.076, 0.008, 1.156], [-3.038, 0.008, 1.156], [-12.153, 5.143, 1.445], [-9.115, 5.143, 1.445], [-6.076, 5.143, 1.445], [-3.038, 5.143, 1.445], [-12.153, 3.233, 1.775], [-9.115, 3.233, 1.775], [-6.076, 3.233, 1.775], [-3.038, 3.233, 1.775], [-12.153, 1.343, 2.462], [-9.115, 1.343, 2.462], [-6.076, 1.343, 2.462], [-3.038, 1.343, 2.462], [-10.634, 3.399, 3.178], [-7.596, 3.399, 3.178], [-4.557, 3.399, 3.178], [-1.519, 3.399, 3.178], [-10.634, 1.509, 3.866], [-7.596, 1.509, 3.866], [-4.557, 1.509, 3.866], [-1.519, 1.509, 3.866], [-12.153, 5.727, 4.196], [-9.115, 5.727, 4.196], [-6.076, 5.727, 4.196], [-3.038, 5.727, 4.196], [-10.634, 4.734, 4.484], [-7.596, 4.734, 4.484], [-4.557, 4.734, 4.484], [-1.519, 4.734, 4.484], [-12.151, 1.865, 5.018], [-9.111, 1.843, 5.056], [-6.07, 1.853, 5.058], [-3.051, 1.845, 5.047], [-10.632, 4.284, 6.258], [-7.585, 4.249, 6.27], [-4.568, 4.328, 6.296], [-1.515, 4.268, 6.24], [-12.15, 1.417, 6.786], [-3.071, 1.4, 6.832], [-9.102, 1.424, 6.856], [-6.076, 1.461, 6.858], [-1.526, 0.431, 7.104], [-10.634, 0.431, 7.164], [-7.573, 0.416, 7.184], [-4.588, 0.412, 7.251], [-12.15, 4.638, 7.381], [-9.115, 4.57, 7.404], [-3.022, 4.652, 7.381], [-6.077, 4.586, 7.459], [-12.158, 2.758, 8.078], [-3.062, 2.792, 8.095], [-9.2, 2.743, 8.186], [-5.992, 2.764, 8.229], [-1.521, 4.847, 8.729], [-10.613, 4.856, 8.827], [-7.608, 4.691, 8.834], [-4.616, 4.888, 9.031], [-1.512, 2.926, 9.409], [-10.638, 3.014, 9.594], [-4.49, 3.052, 9.643], [-7.57, 1.112, 9.927], [-1.575, 1.047, 9.82], [-6.075, 0.06, 9.838], [-9.079, 0.052, 10.093], [-10.658, 1.065, 10.094], [-1.598, 6.161, 9.992], [-7.574, 3.02, 9.926], [-4.585, 1.122, 10.122], [-3.031, 0.093, 10.355], [-12.202, 3.329, 10.626], [-2.912, 3.28, 10.701], [-9.212, 3.249, 10.948], [-5.935, 3.18, 11.061], [-7.491, 5.479, 11.54], [-10.632, 5.77, 11.876], [-1.635, 5.779, 11.773], [-1.426, 3.656, 12.297], [-4.745, 6.163, 12.246], [-10.713, 1.073, 12.465], [-5.288, 1.349, 12.398], [-9.107, 4.635, 12.778], [-12.551, 1.961, 13.076], [-5.938, 4.496, 13.054], [-7.496, 2.316, 13.712], [-1.497, 0.397, 13.854], [-3.713, 3.182, 13.886], [-7.504, 5.832, 13.876], [-12.778, 5.38, 14.344], [-5.289, 6.155, 15.678], [-9.474, 4.319, 15.711], [-0.73, 2.056, 15.986], [-3.258, 2.487, 16.628], [-6.523, 0.465, 15.76], [-11.977, 4.471, 16.64], [-9.566, 0.796, 17.525], [-2.399, 4.877, 17.491], [-5.976, 2.791, 17.269], [-12.246, 1.119, 18.368], [-5.011, 5.257, 18.241], [-8.553, 3.197, 18.073], [-7.772, 5.651, 18.905], [-11.244, 3.559, 19.134], [-2.686, 1.527, 19.052], [-10.385, 5.986, 19.955], [-1.854, 3.877, 19.968], [-5.255, 1.917, 19.8], [-4.458, 4.269, 20.731], [-7.966, 2.305, 20.619], [-11.493, 0.14, 20.802], [-7.04, 4.763, 21.436], [-10.704, 2.55, 21.636], [-2.053, 0.571, 21.457]]}}, {"contact_face": "(311)", "contact_strains_percent": [6.9, -5.3], "area_angstrom2": 74.5, "formula": "Er24Ga64O105S21", "electron_barrier_eV": -0.04, "hole_barrier_eV": 4.23, "interface_energy_J_per_m2": -2.41, "rough_electron_barriers_at_the_semiconductors_upper_and_lower_faces_from_the_field_in_its_middle_eV": [0.19, -0.27], "k_mesh": [4, 2, 1], "largest_force_eV_per_angstrom": 0.097, "relaxation_settled": true, "thickest_mixed_layer_angstrom": 1.1, "contact_atoms": 45, "contact_atoms_over_3.6_angstrom_from_the_semiconductors": 24, "structure_from_the_learned_potential": {"lattice_angstrom": [[-1.519, 6.128, 0.0], [-12.153, 0.0, 0.0], [5.117, 0.971, 37.88]], "species": ["S", "S", "S", "Er", "S", "S", "S", "Er", "O", "Er", "Er", "Er", "Er", "O", "O", "O", "O", "O", "O", "O", "O", "Ga", "Ga", "Ga", "Ga", "O", "O", "O", "O", "Ga", "Ga", "Ga", "Ga", "O", "O", "O", "O", "O", "O", "O", "O", "Ga", "Ga", "Ga", "Ga", "O", "O", "O", "O", "Ga", "Ga", "Ga", "Ga", "O", "O", "O", "O", "O", "O", "O", "O", "Ga", "Ga", "Ga", "Ga", "O", "O", "O", "O", "Ga", "Ga", "Ga", "Ga", "O", "O", "O", "O", "O", "O", "O", "O", "Ga", "Ga", "Ga", "Ga", "O", "O", "O", "O", "Ga", "Ga", "Ga", "Ga", "O", "O", "O", "O", "O", "O", "O", "O", "Ga", "Ga", "Ga", "Ga", "O", "O", "O", "O", "Ga", "Ga", "Ga", "Ga", "O", "O", "O", "O", "O", "O", "O", "O", "Ga", "Ga", "Ga", "Ga", "O", "O", "O", "O", "Ga", "Ga", "Ga", "Ga", "O", "O", "O", "O", "O", "O", "O", "O", "Ga", "Ga", "Ga", "Ga", "O", "O", "O", "O", "Ga", "Ga", "Ga", "Ga", "O", "O", "O", "O", "O", "O", "O", "O", "Ga", "Ga", "Ga", "O", "O", "Ga", "Ga", "Ga", "O", "Ga", "O", "Ga", "O", "O", "O", "O", "O", "O", "O", "O", "Er", "Er", "Er", "Er", "S", "Er", "Er", "S", "S", "S", "S", "S", "Er", "Er", "Er", "S", "S", "S", "Er", "Er", "Er", "S", "S", "S", "Er", "Er", "Er", "S", "S", "S", "Er", "Er", "Er"], "cartesian_positions_angstrom": [[-11.414, 5.905, -16.238], [-6.197, 2.042, -15.942], [-2.846, 4.163, -15.857], [-3.517, 1.677, -15.286], [-9.661, 2.85, -14.495], [-1.036, 1.337, -14.242], [-6.087, 5.725, -14.008], [-11.861, 4.05, -13.41], [-10.569, 5.732, -13.332], [-8.677, 4.768, -12.847], [-3.336, 5.249, -12.621], [-5.609, 1.689, -12.162], [-9.225, 1.368, -12.153], [-1.466, 4.147, -12.074], [-7.515, 3.078, -11.967], [-4.452, 3.526, -11.919], [-10.377, 3.491, -11.834], [-7.2, 0.289, -11.287], [-4.497, 0.313, -10.783], [-1.539, 0.061, -10.763], [-10.475, 0.246, -10.677], [-1.43, 3.461, -10.335], [-7.5, 3.26, -10.096], [-4.386, 3.402, -10.05], [-10.61, 3.293, -10.032], [-12.161, 2.345, -9.977], [-5.926, 2.334, -9.907], [-2.874, 2.416, -9.892], [-9.038, 2.261, -9.852], [-12.147, 0.427, -9.664], [-2.998, 0.513, -9.576], [-5.971, 0.384, -9.526], [-9.226, 0.434, -9.248], [-1.438, 4.724, -8.938], [-7.597, 4.672, -8.945], [-4.567, 4.742, -8.845], [-10.55, 4.676, -8.84], [-7.554, 0.6, -8.219], [-1.503, 0.618, -8.161], [-4.552, 0.615, -8.116], [-10.662, 0.616, -8.03], [-3.034, 4.894, -7.427], [-6.04, 4.874, -7.388], [-12.199, 4.84, -7.376], [-9.103, 4.809, -7.396], [-6.079, 2.941, -7.204], [-9.102, 2.896, -7.183], [-12.154, 2.942, -7.181], [-3.045, 2.966, -7.183], [-1.532, 1.952, -6.839], [-7.569, 1.931, -6.811], [-4.549, 1.97, -6.801], [-10.651, 1.98, -6.748], [-1.538, 5.204, -6.274], [-10.627, 5.185, -6.29], [-7.594, 5.188, -6.3], [-4.546, 5.218, -6.268], [-10.631, 1.473, -5.024], [-7.592, 1.467, -5.062], [-4.565, 1.487, -5.054], [-1.518, 1.504, -5.068], [-1.519, 4.751, -4.484], [-10.634, 4.751, -4.484], [-7.596, 4.751, -4.484], [-4.557, 4.751, -4.484], [-12.153, 3.757, -4.196], [-9.115, 3.757, -4.196], [-6.076, 3.757, -4.196], [-3.038, 3.757, -4.196], [-12.153, 1.848, -3.866], [-9.115, 1.848, -3.866], [-6.076, 1.848, -3.866], [-3.038, 1.848, -3.866], [-1.519, 6.085, -3.178], [-10.634, 6.085, -3.178], [-7.596, 6.085, -3.178], [-4.557, 6.085, -3.178], [-10.634, 2.013, -2.462], [-7.596, 2.013, -2.462], [-4.557, 2.013, -2.462], [-1.519, 2.013, -2.462], [-10.634, 0.123, -1.775], [-7.596, 0.123, -1.775], [-4.557, 0.123, -1.775], [-1.519, 0.123, -1.775], [-12.153, 4.341, -1.445], [-9.115, 4.341, -1.445], [-6.076, 4.341, -1.445], [-3.038, 4.341, -1.445], [-10.634, 3.348, -1.156], [-7.596, 3.348, -1.156], [-4.557, 3.348, -1.156], [-1.519, 3.348, -1.156], [-12.153, 0.476, -0.616], [-9.115, 0.476, -0.616], [-6.076, 0.476, -0.616], [-3.038, 0.476, -0.616], [-10.634, 2.88, 0.616], [-7.596, 2.88, 0.616], [-4.557, 2.88, 0.616], [-1.519, 2.88, 0.616], [-12.153, 0.008, 1.156], [-9.115, 0.008, 1.156], [-6.076, 0.008, 1.156], [-3.038, 0.008, 1.156], [-12.153, 5.143, 1.445], [-9.115, 5.143, 1.445], [-6.076, 5.143, 1.445], [-3.038, 5.143, 1.445], [-12.153, 3.233, 1.775], [-9.115, 3.233, 1.775], [-6.076, 3.233, 1.775], [-3.038, 3.233, 1.775], [-12.153, 1.343, 2.462], [-9.115, 1.343, 2.462], [-6.076, 1.343, 2.462], [-3.038, 1.343, 2.462], [-10.634, 3.399, 3.178], [-7.596, 3.399, 3.178], [-4.557, 3.399, 3.178], [-1.519, 3.399, 3.178], [-10.634, 1.509, 3.866], [-7.596, 1.509, 3.866], [-4.557, 1.509, 3.866], [-1.519, 1.509, 3.866], [-12.153, 5.727, 4.196], [-9.115, 5.727, 4.196], [-6.076, 5.727, 4.196], [-3.038, 5.727, 4.196], [-10.634, 4.734, 4.484], [-7.596, 4.734, 4.484], [-4.557, 4.734, 4.484], [-1.519, 4.734, 4.484], [-12.163, 1.841, 5.056], [-9.116, 1.892, 5.06], [-6.061, 1.867, 5.076], [-3.038, 1.843, 5.092], [-10.614, 4.292, 6.268], [-7.627, 4.326, 6.293], [-4.548, 4.311, 6.33], [-1.53, 4.339, 6.298], [-12.15, 1.286, 6.766], [-3.038, 1.362, 6.834], [-9.117, 1.458, 6.811], [-6.064, 1.43, 6.832], [-10.594, 0.413, 7.201], [-7.607, 0.47, 7.22], [-4.559, 0.412, 7.316], [-1.528, 0.396, 7.343], [-12.127, 4.634, 7.347], [-9.146, 4.697, 7.39], [-6.099, 4.591, 7.387], [-3.036, 4.561, 7.481], [-12.08, 2.727, 7.984], [-6.205, 2.785, 8.127], [-9.178, 2.811, 8.162], [-2.951, 2.682, 8.185], [-10.693, 4.798, 8.872], [-7.638, 4.926, 8.904], [-1.609, 4.758, 8.912], [-4.513, 4.627, 9.077], [-1.362, 2.787, 9.184], [-7.661, 3.039, 9.402], [-10.641, 2.938, 9.586], [-7.884, 1.108, 9.884], [-10.858, 1.028, 9.915], [-6.24, 0.249, 10.011], [-4.603, 6.141, 10.099], [-10.891, 6.141, 10.086], [-4.586, 1.139, 10.131], [-4.7, 3.126, 10.276], [-1.583, 1.078, 10.235], [-1.624, 5.999, 10.291], [-12.247, 3.215, 10.557], [-9.158, 3.367, 10.853], [-6.435, 3.005, 10.883], [-4.902, 5.341, 11.742], [-3.6, 2.874, 11.914], [-6.492, 0.281, 11.922], [-1.467, 5.18, 11.934], [-9.326, 0.044, 11.993], [-7.964, 1.958, 12.163], [-1.268, 2.959, 12.28], [-4.471, 0.839, 12.629], [-9.357, 4.783, 12.711], [-10.737, 2.659, 13.516], [-4.24, 4.276, 13.618], [-12.67, 6.18, 13.639], [-1.757, 0.698, 13.703], [-7.001, 4.17, 13.811], [-1.622, 3.985, 14.97], [-10.172, 6.026, 15.068], [-4.993, 1.861, 15.068], [-11.115, 3.581, 16.127], [-7.55, 5.572, 16.068], [-2.416, 1.547, 16.113], [-4.83, 5.149, 16.65], [-11.933, 1.104, 16.759], [-8.471, 3.187, 16.9], [-2.199, 4.842, 17.647], [-9.362, 0.774, 17.712], [-5.787, 2.77, 17.595], [-6.72, 0.412, 18.543], [-3.153, 2.435, 18.529], [-11.781, 4.516, 18.615], [-5.549, 6.078, 19.233], [-12.637, 2.062, 19.326], [-9.151, 4.148, 19.4], [-9.988, 1.699, 20.226], [-6.439, 3.684, 20.107], [-2.942, 5.727, 20.17], [-7.27, 1.365, 21.186], [-3.747, 3.19, 21.074], [-12.535, 5.45, 21.12]]}, "structure_relaxed_in_r2scan": {"lattice_angstrom": [[-1.519, 6.128, 0.0], [-12.153, 0.0, 0.0], [5.254, 0.902, 37.45]], "species": ["S", "S", "S", "Er", "S", "S", "S", "Er", "O", "Er", "Er", "Er", "Er", "O", "O", "O", "O", "O", "O", "O", "O", "Ga", "Ga", "Ga", "Ga", "O", "O", "O", "O", "Ga", "Ga", "Ga", "Ga", "O", "O", "O", "O", "O", "O", "O", "O", "Ga", "Ga", "Ga", "Ga", "O", "O", "O", "O", "Ga", "Ga", "Ga", "Ga", "O", "O", "O", "O", "O", "O", "O", "O", "Ga", "Ga", "Ga", "Ga", "O", "O", "O", "O", "Ga", "Ga", "Ga", "Ga", "O", "O", "O", "O", "O", "O", "O", "O", "Ga", "Ga", "Ga", "Ga", "O", "O", "O", "O", "Ga", "Ga", "Ga", "Ga", "O", "O", "O", "O", "O", "O", "O", "O", "Ga", "Ga", "Ga", "Ga", "O", "O", "O", "O", "Ga", "Ga", "Ga", "Ga", "O", "O", "O", "O", "O", "O", "O", "O", "Ga", "Ga", "Ga", "Ga", "O", "O", "O", "O", "Ga", "Ga", "Ga", "Ga", "O", "O", "O", "O", "O", "O", "O", "O", "Ga", "Ga", "Ga", "Ga", "O", "O", "O", "O", "Ga", "Ga", "Ga", "Ga", "O", "O", "O", "O", "O", "O", "O", "O", "Ga", "Ga", "Ga", "O", "O", "Ga", "Ga", "Ga", "O", "Ga", "O", "Ga", "O", "O", "O", "O", "O", "O", "O", "O", "Er", "Er", "Er", "Er", "S", "Er", "Er", "S", "S", "S", "S", "S", "Er", "Er", "Er", "S", "S", "S", "Er", "Er", "Er", "S", "S", "S", "Er", "Er", "Er", "S", "S", "S", "Er", "Er", "Er"], "cartesian_positions_angstrom": [[-11.56, 5.799, -15.902], [-6.266, 1.981, -15.554], [-2.946, 4.096, -15.547], [-3.531, 1.606, -15.089], [-9.742, 2.874, -14.338], [-1.074, 1.293, -14.061], [-6.089, 5.653, -13.813], [-11.826, 4.211, -13.412], [-10.489, 5.825, -13.209], [-8.677, 4.791, -12.805], [-3.314, 5.167, -12.67], [-5.652, 1.696, -12.177], [-9.23, 1.452, -12.11], [-1.434, 4.176, -12.054], [-7.54, 3.073, -11.933], [-4.446, 3.469, -11.905], [-10.383, 3.588, -11.773], [-7.199, 0.308, -11.194], [-4.512, 0.365, -10.756], [-1.559, 0.005, -10.775], [-10.484, 0.287, -10.675], [-1.43, 3.456, -10.352], [-7.507, 3.276, -10.08], [-4.392, 3.384, -10.056], [-10.625, 3.31, -10.011], [-12.17, 2.344, -9.938], [-5.942, 2.353, -9.882], [-2.863, 2.423, -9.851], [-9.049, 2.284, -9.814], [-12.167, 0.416, -9.726], [-2.998, 0.51, -9.618], [-5.992, 0.4, -9.549], [-9.229, 0.447, -9.262], [-1.439, 4.73, -8.923], [-7.596, 4.687, -8.908], [-4.567, 4.733, -8.834], [-10.578, 4.689, -8.799], [-7.568, 0.606, -8.185], [-1.511, 0.615, -8.159], [-4.562, 0.618, -8.095], [-10.636, 0.619, -8.003], [-3.032, 4.898, -7.452], [-6.039, 4.892, -7.402], [-12.197, 4.855, -7.391], [-9.103, 4.836, -7.393], [-6.079, 2.959, -7.15], [-9.102, 2.926, -7.127], [-12.156, 2.955, -7.132], [-3.042, 2.975, -7.135], [-1.531, 1.949, -6.853], [-7.574, 1.944, -6.812], [-4.551, 1.973, -6.806], [-10.647, 1.985, -6.752], [-1.539, 5.208, -6.264], [-10.627, 5.194, -6.266], [-7.592, 5.201, -6.279], [-4.542, 5.221, -6.258], [-10.633, 1.49, -5.009], [-7.594, 1.485, -5.043], [-4.562, 1.502, -5.036], [-1.518, 1.515, -5.056], [-1.519, 4.751, -4.484], [-10.634, 4.751, -4.484], [-7.596, 4.751, -4.484], [-4.557, 4.751, -4.484], [-12.153, 3.757, -4.196], [-9.115, 3.757, -4.196], [-6.076, 3.757, -4.196], [-3.038, 3.757, -4.196], [-12.153, 1.848, -3.866], [-9.115, 1.848, -3.866], [-6.076, 1.848, -3.866], [-3.038, 1.848, -3.866], [-1.519, 6.085, -3.178], [-10.634, 6.085, -3.178], [-7.596, 6.085, -3.178], [-4.557, 6.085, -3.178], [-10.634, 2.013, -2.462], [-7.596, 2.013, -2.462], [-4.557, 2.013, -2.462], [-1.519, 2.013, -2.462], [-10.634, 0.123, -1.775], [-7.596, 0.123, -1.775], [-4.557, 0.123, -1.775], [-1.519, 0.123, -1.775], [-12.153, 4.341, -1.445], [-9.115, 4.341, -1.445], [-6.076, 4.341, -1.445], [-3.038, 4.341, -1.445], [-10.634, 3.348, -1.156], [-7.596, 3.348, -1.156], [-4.557, 3.348, -1.156], [-1.519, 3.348, -1.156], [-12.153, 0.476, -0.616], [-9.115, 0.476, -0.616], [-6.076, 0.476, -0.616], [-3.038, 0.476, -0.616], [-10.634, 2.88, 0.616], [-7.596, 2.88, 0.616], [-4.557, 2.88, 0.616], [-1.519, 2.88, 0.616], [-12.153, 0.008, 1.156], [-9.115, 0.008, 1.156], [-6.076, 0.008, 1.156], [-3.038, 0.008, 1.156], [-12.153, 5.143, 1.445], [-9.115, 5.143, 1.445], [-6.076, 5.143, 1.445], [-3.038, 5.143, 1.445], [-12.153, 3.233, 1.775], [-9.115, 3.233, 1.775], [-6.076, 3.233, 1.775], [-3.038, 3.233, 1.775], [-12.153, 1.343, 2.462], [-9.115, 1.343, 2.462], [-6.076, 1.343, 2.462], [-3.038, 1.343, 2.462], [-10.634, 3.399, 3.178], [-7.596, 3.399, 3.178], [-4.557, 3.399, 3.178], [-1.519, 3.399, 3.178], [-10.634, 1.509, 3.866], [-7.596, 1.509, 3.866], [-4.557, 1.509, 3.866], [-1.519, 1.509, 3.866], [-12.153, 5.727, 4.196], [-9.115, 5.727, 4.196], [-6.076, 5.727, 4.196], [-3.038, 5.727, 4.196], [-10.634, 4.734, 4.484], [-7.596, 4.734, 4.484], [-4.557, 4.734, 4.484], [-1.519, 4.734, 4.484], [-12.149, 1.845, 5.027], [-9.111, 1.87, 5.045], [-6.08, 1.852, 5.018], [-3.04, 1.824, 5.016], [-10.629, 4.281, 6.273], [-7.614, 4.342, 6.281], [-4.56, 4.239, 6.232], [-1.507, 4.315, 6.252], [-12.147, 1.342, 6.793], [-3.027, 1.326, 6.783], [-9.112, 1.439, 6.833], [-6.087, 1.416, 6.797], [-10.599, 0.407, 7.144], [-7.613, 0.423, 7.158], [-4.584, 0.426, 7.185], [-1.499, 0.36, 7.144], [-12.167, 4.606, 7.408], [-9.127, 4.649, 7.422], [-6.03, 4.606, 7.422], [-3.061, 4.554, 7.437], [-12.129, 2.708, 8.06], [-6.255, 2.772, 8.014], [-9.144, 2.772, 8.185], [-2.857, 2.694, 7.962], [-10.636, 4.748, 8.898], [-7.597, 4.886, 8.928], [-1.509, 4.785, 8.842], [-4.559, 4.822, 8.732], [-1.561, 2.828, 9.337], [-7.496, 2.997, 9.431], [-10.658, 2.855, 9.563], [-7.728, 1.043, 9.903], [-10.73, 0.961, 9.942], [-6.076, 0.199, 10.078], [-4.441, 5.844, 10.2], [-10.75, 6.107, 10.114], [-4.389, 0.852, 10.396], [-4.179, 2.959, 10.579], [-1.498, 0.891, 10.322], [-1.503, 5.93, 10.314], [-12.22, 3.092, 10.587], [-9.001, 3.267, 10.892], [-6.151, 2.802, 10.836], [-4.671, 5.003, 11.863], [-3.513, 2.52, 12.504], [-6.393, 0.113, 11.988], [-1.236, 5.049, 11.933], [-9.163, -0.039, 12.007], [-7.715, 1.877, 12.112], [-1.246, 2.799, 12.288], [-4.322, 0.496, 12.716], [-9.285, 4.624, 12.675], [-10.722, 2.507, 13.501], [-4.182, 4.024, 13.84], [-12.564, 6.01, 13.611], [-1.573, 0.453, 13.748], [-6.933, 3.994, 13.797], [-1.517, 3.772, 15.033], [-10.143, 5.75, 15.111], [-4.95, 1.559, 15.142], [-11.056, 3.314, 16.091], [-7.529, 5.295, 16.075], [-2.333, 1.28, 16.091], [-4.789, 4.921, 16.647], [-11.89, 0.878, 16.802], [-8.449, 2.944, 16.865], [-2.188, 4.582, 17.661], [-9.298, 0.554, 17.685], [-5.741, 2.552, 17.577], [-6.652, 0.187, 18.461], [-3.087, 2.182, 18.441], [-11.722, 4.287, 18.535], [-5.502, 5.886, 19.16], [-12.6, 1.884, 19.293], [-9.091, 3.954, 19.319], [-9.942, 1.509, 20.076], [-6.371, 3.498, 20.014], [-2.891, 5.552, 20.103], [-7.245, 1.172, 20.959], [-3.637, 2.983, 20.873], [-12.48, 5.307, 20.977]]}}], "notes_on_the_results": {"notes": ["in cells 1, 2 and 3 one or more of the contact's atoms have at least four O neighbours, as in their oxide, which the mixed layer's thickness can miss; the barrier is that of this reacted interface", "in cells 1, 2 and 3 the two interfaces together hold much more O than the semiconductor's formula gives, as the search could add and remove atoms; a real contact with less O to draw on could have another barrier", "at electron barriers under 0.31 eV the Fermi level is inside r²SCAN's own conduction band, whose electrons may hold the barrier up", "in 2 of its 3 cells the two crystals have mixed, so the interface isn't abrupt: the barrier there is that of the mixed layer found, and not of the contact's own crystal and face, and the interface energy includes the heat of that reaction, as far as this thin cell and short search let it go", "the search could add or remove atoms at the chemical potentials given, as if from a reservoir, and the interface energy includes what that gained; had the two crystals been their only source, with pure elements left over, the same cells would give −0.27 J/m², or less if those elements reacted in turn", "the valence edge is the highest level on the k-mesh, without spin–orbit coupling, so the gap and the hole barrier may be a little over this method's converged values"]}, "run_times": ["structure search with the learned potential PET-MAD, 3 runs (214 atoms): 998 to 1,226 s each on 16 vCPUs (AMD EPYC).", "r²SCAN relaxation in our DFT code, 3 runs (214 atoms): 234 to 733 s each on 16 vCPUs (AMD EPYC).", "r²SCAN single point in our DFT code (214 atoms): 1,276 s on 16 vCPUs (Intel Xeon).", "r²SCAN single point in our DFT code, 2 runs (214 atoms): 368 to 461 s each on 16 vCPUs (Intel Xeon)."]}